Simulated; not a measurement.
{"material": "amorphous Si₉₄La₆ oxide", "nominal_atomic_percent": {"La": 2.02, "O": 66.33, "Si": 31.65}, "how_its_cells_were_made": "The learned potential PET-MAD-S 1.6 cooled 6 melts of about 101 atoms (starting temperature 4400 to 4500 K) at 96 to 99 K/ps, with its pressure corrected to DFT's, to 45% of their starting temperature, and then to 300 K in a few ps. VASP, in r²SCAN+rVV10 without spin, then relaxed each glass's atoms and volume at 0 K. Springs kept the hot anions from pairing. So fast a quench leaves more disorder than a real glass has, and the composition may really crystallise or unmix.", "cell": "Number 3 of 6. One cell's values scatter about the glass's.", "atoms_in_the_cell": {"La": 2, "O": 67, "Si": 32}, "structure": {"method": "A learned potential's quench, last relaxed in r²SCAN+rVV10 by our DFT code.", "cubic_cell_side_angstrom": 11.564, "positions_angstrom": {"La": [[3.41, 10.6, 2.31], [4.04, 1.59, 10.81]], "O": [[7.49, 4.81, 2.87], [4.91, 0.7, 1.55], [7.2, 11.44, 0.67], [0.09, 5.94, 1.45], [2.77, 11.04, 11.39], [6.51, 10.14, 8.05], [10.58, 0.84, 9.42], [9.18, 1.31, 0.0], [0.1, 10.93, 1.98], [10.37, 3.33, 10.37], [10.46, 1.55, 2.65], [8.4, 11.02, 9.89], [7.93, 6.74, 4.72], [9.68, 10.44, 7.73], [1.49, 3.0, 4.52], [0.58, 3.06, 7.12], [2.06, 7.32, 8.55], [2.08, 8.97, 6.42], [6.07, 3.21, 4.35], [7.68, 9.42, 4.92], [8.69, 2.82, 4.1], [0.16, 1.51, 0.27], [10.89, 1.71, 5.2], [9.06, 5.59, 9.85], [7.84, 3.23, 9.53], [1.83, 4.97, 9.76], [4.19, 6.0, 10.13], [3.64, 8.61, 10.69], [4.43, 10.88, 9.48], [1.63, 1.36, 2.42], [11.48, 6.77, 10.07], [9.67, 10.3, 0.41], [2.07, 9.9, 8.99], [6.23, 2.79, 7.45], [8.43, 1.22, 7.9], [7.06, 2.16, 2.16], [4.07, 5.0, 4.56], [4.69, 6.53, 2.53], [2.16, 6.24, 3.15], [4.58, 9.01, 6.8], [3.47, 10.16, 4.52], [3.7, 7.56, 4.83], [9.6, 7.23, 0.17], [4.06, 2.78, 5.96], [11.1, 8.47, 1.84], [6.28, 1.02, 9.34], [5.71, 7.36, 0.15], [4.97, 0.54, 7.12], [3.71, 2.72, 3.31], [6.9, 7.79, 6.84], [9.22, 9.94, 2.89], [1.61, 3.92, 2.05], [4.96, 9.09, 1.98], [9.72, 4.01, 7.9], [7.09, 7.42, 2.33], [8.94, 0.24, 4.57], [0.21, 5.67, 7.77], [0.0, 8.72, 7.87], [3.86, 2.34, 8.66], [2.52, 5.93, 0.55], [10.95, 4.37, 5.53], [3.57, 3.65, 11.34], [9.5, 6.5, 2.69], [9.39, 8.12, 9.15], [6.82, 11.25, 3.2], [9.43, 8.15, 6.46], [5.57, 7.91, 9.07]], "Si": [[7.23, 2.12, 8.51], [2.13, 2.79, 3.06], [3.16, 10.06, 10.18], [3.07, 5.07, 10.84], [4.5, 3.45, 4.57], [9.88, 6.95, 10.17], [0.15, 0.98, 1.81], [4.78, 7.47, 10.4], [9.23, 4.06, 9.44], [7.33, 3.26, 3.34], [6.47, 0.64, 1.92], [1.6, 5.53, 1.81], [1.59, 8.76, 7.93], [10.46, 7.01, 1.53], [8.01, 8.03, 5.7], [5.56, 11.37, 8.43], [1.04, 6.17, 9.06], [5.59, 7.65, 1.74], [10.52, 1.77, 10.77], [3.48, 8.98, 5.59], [8.58, 11.37, 11.45], [11.11, 4.36, 7.17], [9.99, 8.85, 7.81], [4.68, 2.17, 7.32], [10.4, 9.9, 1.8], [9.31, 0.09, 8.7], [9.71, 1.57, 4.12], [0.26, 2.97, 5.52], [5.87, 8.67, 7.69], [7.96, 6.34, 3.15], [3.67, 6.36, 3.77], [8.12, 10.58, 3.9]]}}, "density": {"method": "The volume that VASP's r²SCAN+rVV10 gave after the learned potential's quench.", "known_error": "It was 4% from the measured density (root mean square) in 45 oxide glasses and dense films.", "g_per_cm3": 2.41}, "thermal_conductivity": {"method": "Calculated by the harmonic theory of Allen and Feldman, in r²SCAN+rVV10 without spin, by our plane-wave PAW DFT code. That relaxed the cell's atoms again at its volume, to 0.003 eV/Å, and found its force constants by perturbation theory, at 500 eV and Γ. They were interpolated to 4×4×4 wavevectors, with the long-ranged forces of the Born charges. A mode's diffusivity sums its couplings to the others by the heat flux, and we gave that sum's delta function a Gaussian's standard deviation of 1.5 meV, which is four spacings of the lower half of the modes. The modes have Bose–Einstein statistics, and the structure is frozen at every temperature. Anharmonicity, the long free paths of sound waves, any electrons' heat and a film's interfaces are left out.", "known_error": "It usually reads low, and it failed its check on films. For about 55 bulk oxide glasses at room temperature, it gave a median 0.8 of the measured value, and 0.65 to 1.1 for eight in ten. About a quarter of those were measured as diffusivities, which we multiplied by our own heat capacities. For 19 oxide and nitride films the median was 0.8 too, but that range was 0.5 to 1.6, and it predicted the changes between one laboratory's films no better than assuming none. In–Zn and In–Ga–Zn oxides read 0.45 to 0.75, and no oxide of Hf or Zr could be checked. Other temperatures are nearly unchecked, and the cold values can be much lower still, as Si₃N₄'s was at 100 K.", "at_300_k_w_per_m_k": 0.788, "along_x_y_and_z_at_300_k_w_per_m_k": [0.679, 0.825, 0.861], "by_temperature_w_per_m_k": {"100 K": 0.397, "150 K": 0.546, "200 K": 0.652, "250 K": 0.73, "300 K": 0.788, "400 K": 0.87, "500 K": 0.922, "600 K": 0.955}}, "dielectric_response": {"method": "Perturbation theory in r²SCAN+rVV10 by our DFT code, on a shifted 2×2×2 mesh, with the ions' part from the harmonic modes at Γ. One soft mode can dominate that part in a cell.", "known_error": "These weren't themselves checked against measurements. In 356 oxide cells both constants were a median 2% above those of a method in VASP, whose static constant erred by about 25% against measured oxides. That one was 1.6 to 1.8 times too high for five of nine films with much La or Zr, and only 0.4 to 0.6 of the four highest measured constants, those of Nb₂O₅, SrTa₂O₆, LaLuO₃ and a bismuth borate.", "electronic_dielectric_constant": 2.21, "static_dielectric_constant": 4.29, "mean_born_charges_e": {"La": 3.71, "O": -1.64, "Si": 3.19}}, "run_times": ["r²SCAN+rVV10 relaxation, perturbation theory with a field and Allen–Feldman sums in our DFT code (101 atoms): 482 s on 16 vCPUs (AMD EPYC)."]}